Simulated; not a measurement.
{"formula": "Rb2SrMgH6", "space_group": "Fm-3m", "property": "band gap", "method": {"name": "HSE06, without phonons or spin–orbit coupling, but for the values that name the coupling", "program": "dft", "known_error": "In our tests on 150 semiconductors to which it gave 1 to 4 eV, HSE06 missed the measured gap by 0.3 eV on average, and was up to about 1 eV too narrow in ionic ones."}, "notes": ["HSE06's band edges were sought on its k-mesh, at points where the ground state's bands lie at or near their edges, and where its own levels pointed to a narrower gap. So a place that symmetry doesn't fix is usually taken from those bands, and is only rough.", "Coordinates of k are in the reciprocal axes of the conventional cell."], "values": {"band_gap_eV": 3.95, "gap_type": "indirect", "valence_top_at": "near k = (0.57, 0.57, 0)", "conduction_bottom_at": "X", "least_direct_gap_eV": 4.28, "least_direct_gap_at": "X", "band_gap_with_spin_orbit_eV": 3.94}, "structure": {"cell": {"a": 8.829}, "sites": [["Rb", "8c", 0.25, 0.25, 0.25], ["Sr", "4a", 0, 0, 0], ["Mg", "4b", 0.5, 0.5, 0.5], ["H", "24e", 0.2726, 0, 0]], "relaxed_in": "r²SCAN", "starting_structure": "a calculated one from the Open Quantum Materials Database"}, "ground_state": {"method": "r²SCAN", "program": "dft", "energy_above_hull_meV_per_atom": 42, "band_gap_eV": 3.38, "magnetic_order": "none"}, "notes_on_the_results": {"notes": ["The gap with spin–orbit coupling is HSE06's, less the 0.01 eV that the coupling takes from the gap in r²SCAN on this structure."]}, "run_times": {"this_property": ["HSE06 single point with band energies (10 atoms, 3×3×3 k-mesh, bands at 4 k-points): 5 s on 16 vCPUs (AMD EPYC).", "r²SCAN+SOC single point with band energies (10 atoms, 4×4×4 k-mesh, with a search for the band edges over many further k-points): 5 s on 16 vCPUs (Intel Xeon).", "Together these used 2.7 vCPU-minutes.", "Of these, the runs added for a study of the band edges with spin–orbit coupling (methods run: r²SCAN+SOC) used 80 vCPU-seconds.", "A calculation may also rest on runs that weren't added for it."]}}